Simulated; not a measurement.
{"subject": "A step of wet etching: the Ge–Si bond of Ge(SiH₃)(OH)₂–SiH₃, attacked in water by HF with acetic acid, with 3 further water molecules", "context": "The cluster is a free molecule that stands for one site of SiGe, with no lattice to hold it. The etchant is met in HF diluted with acetic acid. Clusters and etchants are crossed systematically, so this needn't be a workable etch, and one step's rate isn't a film's etch rate.", "cluster_smiles": "[OH][Ge:1]([OH])([SiH3])[SiH3:2]", "etchant_smiles": "[FH:3].CC(O)=O", "numbered_atoms": "1 is the centre, 2 leaves it, and 3 or an atom like it attacks. Protons on N, O, S and halogens are free to move, so the names are of the starting forms.", "total_charge": 0, "method": {"search": "A learned potential (OrbMol-v2), with a correction for the solvent that we fitted to DFT, searched at random for the complexes, intermediates and saddles, with protons passing directly or by way of the other molecules. It kept only paths on which the named etchant breaks the named bond, though a water may bind the centre too, and which leave the cluster's other bonds whole. So an attack by another of the molecules, on another bond or on a capping group may be faster. Most of that search ran on a quicker network that we taught to copy the potential, which then refined the lowest. All structures are closed shells, so no path by way of radicals, or of the solid's own electrons and holes, was searched.", "structures_and_vibrations": "B3LYP-D4 in PySCF, in a C-PCM continuum of water with SMD's radii (but at least 2 Å for metals), then converged the lowest candidates, followed each saddle downhill to both its ends by relaxations in short steps, and gave the vibrations, by differences of its forces. Its basis is def2-SVP on H to F, and def2-TZVP on heavier atoms without the main groups' f functions, with diffuse functions on N, chalcogens and halogens. Every structure, vibration and energy here is from DFT or beyond. ", "energies": "Final energies are single points by PySCF, in the def2-TZVPD basis with density fitting, in SMD's continuum of water at 25 °C, with SMD18's radii for Br and I and at least 2 Å for each metal. Elements past Kr have def2's scalar-relativistic core potentials, and there is no other relativity, no spin–orbit coupling and no counterpoise correction. The second continuum is C-PCM, with 1.2 times the van der Waals radii (1.32 Å for H, and at least 2.4 Å for metals) and no surface tensions. The values in a vacuum are on the same structures. There most ions with two or more negative charges don't bind their last electrons, which only the basis holds in. CCSD(T) is a composite estimate of its basis limit in a vacuum, with ωB97M-V's solvation energy added: Hartree–Fock in quadruple zeta, MP2's correlation extrapolated from triple and quadruple zeta (both by PySCF), and Psi4's DLPNO-CCSD(T) less its local MP2 in triple zeta, with its normal cut-offs, but for a tight one on pairs and looser ones on triples. The bases are jun-cc-pV(n+d)Z for H, B to F and Al to Cl, cc-pwCVnZ for the d block, and aug-cc-pwCVnZ less its highest diffuse shell for the heavier p block, with core potentials from Cu on. The d block's outer cores and the heavier p block's d shells are correlated, and other cores are frozen. On 14 small reactions of ours, the local approximation was 0.014 eV (0.6% of their mean size) from canonical CCSD(T) on average, and at most 0.04 eV (3%), and bound every complex a little too weakly.", "charges_and_bond_orders": "Charges, Wiberg's bond orders (both in intrinsic atomic orbitals) and frontier levels are ωB97M-V's in SMD. Atoms are numbered by their lines in that point's own structure, and angles are in degrees.", "free_energies": "A free energy adds to each method's energy the zero-point and thermal terms of a rigid rotor and harmonic oscillator, with Grimme's free-rotor entropy for soft modes, at 1 mol/L. Each state is the lowest arrangement that was found for it, with no symmetry number or entropy of conformers, so values are for one bond. Changes of conformer and of hydrogen bonds, the moves of protons away from an intermediate's centre or within the reactants' and products' complexes, and a metal's uptake of water are all taken to be fast.", "barriers_and_rates": "The barrier is the largest rise in free energy along the path, from the separate reactants, their complex, or any intermediate that is reached before that rise's top. B3LYP-D4, with estimated thermal terms, judges which minima off the path are so reached. But where such a minimum seemed deep enough to raise the barrier, and its way in lay within about 30 kJ/mol of that top, ωB97M-V at 25 °C settles it for all methods. Every method's barrier is along the path that is lowest by ωB97M-V, which needn't be its own lowest. Rates are Eyring's, with no tunnelling or recrossing. The continuum is that of pure water at 25 °C at every temperature, which is a rough stand-in for a hot or concentrated bath, and its own entropy is counted in the energy. Bringing molecules together costs a gas's entropy here, so a barrier from the separate reactants probably grows too fast with temperature, by roughly 15 kJ/mol in 100 K, and these rates give no reliable activation energy."}, "known_errors": "These calculations missed their check against measurements, in every method. On 31 measured rates of molecules in water, ωB97M-V's barriers are 13 kJ/mol (17%) off on average, which is over a hundredfold in rate. It orders 49 of 53 clearly different pairs of molecules' rates rightly, but its differences are about as far off as the measured ones are large. Against 19 etch rates of Si, Ge and their compounds, each taken as one site's barrier, it's 27 kJ/mol (30%) off, and orders only 16 of 21 clear pairs rightly, so it doesn't predict selectivities. Its 22 activation energies are 30 kJ/mol (51%) too low on average. No molecule tested an oxidation, fluoride's attack on Si, or any bond of Si or Ge but Si–O, and nothing tested HfO₂, ZrO₂, a low-k film or any III–V compound but AlN. For bonds of Ge, ωB97M-V rightly makes SiGe slower than Si in TMAH, but with a barrier 40 kJ/mol (46%) too high. That of Ge in H₂O₂ is 57 (83%) too high, which wrongly makes it slower than Si there, though it really etches far faster. In our own tests, three new searches in place of the one, with an earlier and less thorough way of following them up, moved 102 barriers by 4 kJ/mol (6%) on average, 13 of them by over 10, and by at most 26. Converging and vibrating the structures again in a triple-zeta basis on every atom moved 21 smaller cases' barriers by 1.2 kJ/mol (1.4%) on average, and by at most 4. The forces leave out the grid's response. Adding it, on a finer grid, moved 34 structures' free energies by 0.3 kJ/mol on average (0.4% of a typical barrier), and by at most 3.", "separate_reactants": {"about": "The zero of every level is the cluster alone at 1 mol/L, and the etchant together with its waters at 1 mol/L, each in the continuum. That leaves out the coming together of C₂H₄O₂ and HF from a dilute bath, whose free energy is +5 kJ/mol by ωB97M-V at 1 mol/L, from three waters round each.", "cluster": {"centre": "Ge2", "centre's_charge": 0.85, "centre's_neighbours": [{"atoms": "Ge2–Si5", "group": "SiH₃, which leaves", "length_ang": 2.409, "bond_order": 0.93, "charge": 0.41}, {"atoms": "Ge2–O1", "group": "OH", "length_ang": 1.83, "bond_order": 0.74, "charge": -0.89, "hydrogen_bonds_accepted": 0, "angle_from_the_leaving_atom": 109}, {"atoms": "Ge2–O3", "group": "OH", "length_ang": 1.83, "bond_order": 0.74, "charge": -0.89, "hydrogen_bonds_accepted": 0, "angle_from_the_leaving_atom": 110}, {"atoms": "Ge2–Si4", "group": "SiH₃", "length_ang": 2.398, "bond_order": 0.96, "charge": 0.44, "angle_from_the_leaving_atom": 123}], "highest_filled_eV": -9.511, "lowest_empty_eV": 0.824}, "etchant_with_its_waters": {"molecules": "C₂H₄O₂ + HF + 3 H₂O", "highest_filled_eV": -10.749}}, "mechanism": "associative: the centre takes a new group, and the bond breaks afterwards", "lowest_path_found": [{"point": "the reactants' complex", "molecules": "GeSi₂H₈O₂ + C₂H₄O₂ + HF + 3 H₂O", "free_energy_at_25_C_kJ_per_mol": {"ωB97M-V": 15.3, "PBE0-D3(BJ)": 10.1, "r²SCAN-D4": 9.1, "LC-ωPBE-D3(BJ)": 14.0, "ωB97M-V in C-PCM": 14.0}, "energy_without_thermal_terms_by_ωB97M-V_kJ_per_mol": -44.9, "centre": "Ge2", "centre's_charge": 0.83, "centre's_neighbours": [{"atoms": "Ge2–Si5", "group": "SiH₃, which leaves", "length_ang": 2.4, "bond_order": 0.96, "charge": 0.44}, {"atoms": "Ge2–O1", "group": "OH", "length_ang": 1.834, "bond_order": 0.72, "charge": -0.83, "hydrogen_bonds_accepted": 1, "angle_from_the_leaving_atom": 103}, {"atoms": "Ge2–O3", "group": "OH", "length_ang": 1.826, "bond_order": 0.75, "charge": -0.85, "hydrogen_bonds_accepted": 1, "angle_from_the_leaving_atom": 105}, {"atoms": "Ge2–Si4", "group": "SiH₃", "length_ang": 2.408, "bond_order": 0.94, "charge": 0.42, "angle_from_the_leaving_atom": 124}], "imaginary_modes_counted_as_real_per_cm": ["2i"]}, {"point": "saddle 1", "what": "Between the two ends of its descents, Ge2–F6 forms, H15 moves from F6 to O3 and H29 moves from O3 to O12.", "unstable_mode_per_cm": "81i", "that_mode_mostly_changes": ["Ge2–F6", "F6–H15"], "free_energy_at_25_C_kJ_per_mol": {"ωB97M-V": 75.8, "PBE0-D3(BJ)": 71.9, "r²SCAN-D4": 67.8, "LC-ωPBE-D3(BJ)": 72.3, "ωB97M-V in C-PCM": 80.3}, "energy_without_thermal_terms_by_ωB97M-V_kJ_per_mol": 8.0, "centre": "Ge2", "centre's_charge": 0.84, "centre's_neighbours": [{"atoms": "Ge2–Si5", "group": "SiH₃, which leaves", "length_ang": 2.395, "bond_order": 0.95, "charge": 0.44}, {"atoms": "Ge2–O1", "group": "OH", "length_ang": 1.844, "bond_order": 0.71, "charge": -0.84, "hydrogen_bonds_accepted": 1, "angle_from_the_leaving_atom": 105}, {"atoms": "Ge2–O3", "group": "OH", "length_ang": 1.864, "bond_order": 0.64, "charge": -0.8, "hydrogen_bonds_accepted": 2, "angle_from_the_leaving_atom": 108}, {"atoms": "Ge2–Si4", "group": "SiH₃", "length_ang": 2.395, "bond_order": 0.94, "charge": 0.45, "angle_from_the_leaving_atom": 124}, {"atoms": "Ge2–F6", "group": "F", "length_ang": 2.628, "bond_order": 0.1, "charge": -0.79, "hydrogen_bonds_accepted": 1, "angle_from_the_leaving_atom": 83}], "other_changing_bonds": [{"atoms": "O3–H29", "length_ang": 1.496, "bond_order": 0.2}, {"atoms": "F6–H15", "length_ang": 1.545, "bond_order": 0.15}, {"atoms": "O12–H29", "length_ang": 1.037, "bond_order": 0.63}]}, {"point": "intermediate 1", "what": "an adduct", "molecules": "GeSi₂H₈O₂F⁻ + C₂H₄O₂ + H₃O⁺ + 2 H₂O", "free_energy_at_25_C_kJ_per_mol": {"ωB97M-V": 48.2, "PBE0-D3(BJ)": 44.8, "r²SCAN-D4": 35.8, "LC-ωPBE-D3(BJ)": 48.2, "ωB97M-V in C-PCM": 49.4}, "energy_without_thermal_terms_by_ωB97M-V_kJ_per_mol": -19.0, "centre": "Ge2", "centre's_charge": 0.9, "centre's_neighbours": [{"atoms": "Ge2–Si5", "group": "SiH₃, which leaves", "length_ang": 2.396, "bond_order": 0.93, "charge": 0.41}, {"atoms": "Ge2–O1", "group": "OH", "length_ang": 1.86, "bond_order": 0.65, "charge": -0.8, "hydrogen_bonds_accepted": 1, "angle_from_the_leaving_atom": 116}, {"atoms": "Ge2–O3", "group": "OH", "length_ang": 2.023, "bond_order": 0.45, "charge": -0.81, "hydrogen_bonds_accepted": 2, "angle_from_the_leaving_atom": 95}, {"atoms": "Ge2–Si4", "group": "SiH₃", "length_ang": 2.397, "bond_order": 0.94, "charge": 0.42, "angle_from_the_leaving_atom": 130}, {"atoms": "Ge2–F6", "group": "F", "length_ang": 1.985, "bond_order": 0.38, "charge": -0.7, "hydrogen_bonds_accepted": 0, "angle_from_the_leaving_atom": 89}]}, {"point": "saddle 2", "what": "Between the two ends of its descents, Ge2–Si5 breaks and H29 moves from O12 to Si5.", "unstable_mode_per_cm": "82i", "that_mode_mostly_changes": ["Si5–H29", "Ge2–Si5"], "free_energy_at_25_C_kJ_per_mol": {"ωB97M-V": 140.1, "PBE0-D3(BJ)": 139.8, "r²SCAN-D4": 131.9, "LC-ωPBE-D3(BJ)": 150.0, "ωB97M-V in C-PCM": 154.0}, "energy_without_thermal_terms_by_ωB97M-V_kJ_per_mol": 85.1, "centre": "Ge2", "centre's_charge": 1.33, "centre's_neighbours": [{"atoms": "Ge2–Si5", "group": "SiH₃, which leaves", "length_ang": 3.449, "bond_order": 0.1, "charge": -0.19}, {"atoms": "Ge2–O1", "group": "OH", "length_ang": 1.793, "bond_order": 0.78, "charge": -0.86, "hydrogen_bonds_accepted": 0, "angle_from_the_leaving_atom": 74}, {"atoms": "Ge2–O3", "group": "OH", "length_ang": 1.815, "bond_order": 0.71, "charge": -0.81, "hydrogen_bonds_accepted": 1, "angle_from_the_leaving_atom": 85}, {"atoms": "Ge2–Si4", "group": "SiH₃", "length_ang": 2.402, "bond_order": 0.9, "charge": 0.44, "angle_from_the_leaving_atom": 82}, {"atoms": "Ge2–F6", "group": "F", "length_ang": 1.8, "bond_order": 0.58, "charge": -0.6, "hydrogen_bonds_accepted": 0, "angle_from_the_leaving_atom": 172}], "other_changing_bonds": [{"atoms": "Si5–H29", "length_ang": 2.11, "bond_order": 0.3}, {"atoms": "O12–H29", "length_ang": 1.074, "bond_order": 0.58}], "other_imaginary_modes_counted_as_real_per_cm": ["13i"]}, {"point": "the products' complex", "molecules": "GeSiH₅O₂F + C₂H₄O₂ + SiH₄ + 3 H₂O", "free_energy_at_25_C_kJ_per_mol": {"ωB97M-V": -21.3, "PBE0-D3(BJ)": -4.1, "r²SCAN-D4": -15.1, "LC-ωPBE-D3(BJ)": -13.2, "ωB97M-V in C-PCM": -16.7}, "energy_without_thermal_terms_by_ωB97M-V_kJ_per_mol": -75.2, "centre": "Ge2", "centre's_charge": 1.38, "centre's_neighbours": [{"atoms": "Ge2–Si5", "group": "SiH₄, which leaves", "length_ang": 4.251, "bond_order": 0, "charge": 0.57}, {"atoms": "Ge2–O1", "group": "OH", "length_ang": 1.801, "bond_order": 0.74, "charge": -0.84, "hydrogen_bonds_accepted": 1}, {"atoms": "Ge2–O3", "group": "OH", "length_ang": 1.781, "bond_order": 0.78, "charge": -0.83, "hydrogen_bonds_accepted": 1}, {"atoms": "Ge2–Si4", "group": "SiH₃", "length_ang": 2.401, "bond_order": 0.9, "charge": 0.44}, {"atoms": "Ge2–F6", "group": "F", "length_ang": 1.786, "bond_order": 0.61, "charge": -0.59, "hydrogen_bonds_accepted": 0}]}], "barrier": {"at_25_C_kJ_per_mol": {"ωB97M-V": 140.1, "PBE0-D3(BJ)": 139.8, "r²SCAN-D4": 131.9, "LC-ωPBE-D3(BJ)": 150.0, "ωB97M-V in C-PCM": 154.0}, "range_over_the_methods_kJ_per_mol": 22.1, "that_range_as_percent_of_ωB97M-V's_barrier": 16, "by_ωB97M-V_it_runs": "from the separate reactants to saddle 2", "its_parts_by_ωB97M-V_kJ_per_mol": {"energy_in_a_vacuum": 106.5, "the_continuum": -21.4, "zero_point_energy": 1.0, "thermal_enthalpy": 0.2, "minus_T_times_entropy": 53.8}, "the_same_rise_by_the_structures'_B3LYP-D4_kJ_per_mol": 156.9}, "rates": [{"celsius": 25, "barrier_by_ωB97M-V_kJ_per_mol": 140.1, "log10_of_the_rate_per_second_with_1_mol_per_L_of_etchant_with_its_parts_together": {"ωB97M-V": -11.8, "PBE0-D3(BJ)": -11.7, "r²SCAN-D4": -10.3, "LC-ωPBE-D3(BJ)": -13.5, "ωB97M-V in C-PCM": -14.2}}, {"celsius": 80, "barrier_by_ωB97M-V_kJ_per_mol": 150.5, "log10_of_the_rate_per_second_with_1_mol_per_L_of_etchant_with_its_parts_together": {"ωB97M-V": -9.4, "PBE0-D3(BJ)": -9.3, "r²SCAN-D4": -8.2, "LC-ωPBE-D3(BJ)": -10.9, "ωB97M-V in C-PCM": -11.5}}], "another_path": {"mechanism": "associative: the centre takes a new group, and the bond breaks afterwards", "points": ["the reactants' complex", {"point": "saddle 3", "what": "Between the two ends of its descents, Ge2–F6 forms, H15 moves from O12 to O3 and H29 moves from F6 to O12.", "unstable_mode_per_cm": "641i", "that_mode_mostly_changes": ["O12–H15", "O3–H15"], "free_energy_at_25_C_kJ_per_mol": {"ωB97M-V": 52.3, "PBE0-D3(BJ)": 49.6, "r²SCAN-D4": 41.8, "LC-ωPBE-D3(BJ)": 51.2, "ωB97M-V in C-PCM": 55.6}, "energy_without_thermal_terms_by_ωB97M-V_kJ_per_mol": -6.0, "centre": "Ge2", "centre's_charge": 0.85, "centre's_neighbours": [{"atoms": "Ge2–Si5", "group": "SiH₃, which leaves", "length_ang": 2.398, "bond_order": 0.93, "charge": 0.44}, {"atoms": "Ge2–O1", "group": "OH", "length_ang": 1.851, "bond_order": 0.68, "charge": -0.85, "hydrogen_bonds_accepted": 1, "angle_from_the_leaving_atom": 111}, {"atoms": "Ge2–O3", "group": "OH₂", "length_ang": 1.883, "bond_order": 0.64, "charge": -0.73, "hydrogen_bonds_accepted": 0, "angle_from_the_leaving_atom": 109}, {"atoms": "Ge2–Si4", "group": "SiH₃", "length_ang": 2.395, "bond_order": 0.94, "charge": 0.46, "angle_from_the_leaving_atom": 124}, {"atoms": "Ge2–F6", "group": "F", "length_ang": 2.699, "bond_order": 0.08, "charge": -0.71, "hydrogen_bonds_accepted": 1, "angle_from_the_leaving_atom": 72}], "other_changing_bonds": [{"atoms": "O3–H15", "length_ang": 1.161, "bond_order": 0.47}, {"atoms": "F6–H29", "length_ang": 1.341, "bond_order": 0.26}, {"atoms": "O12–H15", "length_ang": 1.262, "bond_order": 0.37}, {"atoms": "O12–H29", "length_ang": 1.069, "bond_order": 0.59}]}, {"point": "intermediate 2", "what": "an adduct", "molecules": "GeSi₂H₉O₂F + C₂H₄O₂ + 3 H₂O", "free_energy_at_25_C_kJ_per_mol": {"ωB97M-V": 7.3, "PBE0-D3(BJ)": 13.8, "r²SCAN-D4": 10.6, "LC-ωPBE-D3(BJ)": 11.0, "ωB97M-V in C-PCM": 10.2}, "energy_without_thermal_terms_by_ωB97M-V_kJ_per_mol": -55.1, "centre": "Ge2", "centre's_charge": 0.87, "centre's_neighbours": [{"atoms": "Ge2–Si5", "group": "SiH₃, which leaves", "length_ang": 2.398, "bond_order": 0.94, "charge": 0.44}, {"atoms": "Ge2–O1", "group": "OH", "length_ang": 1.86, "bond_order": 0.66, "charge": -0.78, "hydrogen_bonds_accepted": 2, "angle_from_the_leaving_atom": 114}, {"atoms": "Ge2–O3", "group": "OH₂", "length_ang": 2.264, "bond_order": 0.27, "charge": -0.72, "hydrogen_bonds_accepted": 1, "angle_from_the_leaving_atom": 89}, {"atoms": "Ge2–Si4", "group": "SiH₃", "length_ang": 2.399, "bond_order": 0.94, "charge": 0.43, "angle_from_the_leaving_atom": 133}, {"atoms": "Ge2–F6", "group": "F", "length_ang": 1.895, "bond_order": 0.47, "charge": -0.66, "hydrogen_bonds_accepted": 0, "angle_from_the_leaving_atom": 94}]}, {"point": "held point 1", "what": "No lower saddle was found for this part, in which Ge2–Si5 breaks and H29 moves from O3 to O12. In its place this is the structure relaxed with Ge2–Si5 held apart, from which DFT falls to the bonded side when it's let go.", "force_left_on_that_bond_eV_per_ang": 0.05, "free_energy_at_25_C_kJ_per_mol": {"ωB97M-V": 146.4, "PBE0-D3(BJ)": 141.3, "r²SCAN-D4": 138.4, "LC-ωPBE-D3(BJ)": 158.5, "ωB97M-V in C-PCM": 155.5}, "energy_without_thermal_terms_by_ωB97M-V_kJ_per_mol": 89.5, "centre": "Ge2", "centre's_charge": 1.36, "centre's_neighbours": [{"atoms": "Ge2–Si5", "group": "SiH₃, which leaves", "length_ang": 3.908, "bond_order": 0.04, "charge": -0.25}, {"atoms": "Ge2–O1", "group": "OH", "length_ang": 1.799, "bond_order": 0.75, "charge": -0.83, "hydrogen_bonds_accepted": 1, "angle_from_the_leaving_atom": 58}, {"atoms": "Ge2–O3", "group": "OH", "length_ang": 1.803, "bond_order": 0.74, "charge": -0.83, "hydrogen_bonds_accepted": 1, "angle_from_the_leaving_atom": 91}, {"atoms": "Ge2–Si4", "group": "SiH₃", "length_ang": 2.393, "bond_order": 0.92, "charge": 0.46, "angle_from_the_leaving_atom": 77}, {"atoms": "Ge2–F6", "group": "F", "length_ang": 1.784, "bond_order": 0.62, "charge": -0.58, "hydrogen_bonds_accepted": 0, "angle_from_the_leaving_atom": 156}]}, {"point": "intermediate 3", "what": "an intermediate with the bond broken and a new group on the centre", "molecules": "GeSiH₅O₂F + C₂H₄O₂ + SiH₃⁻ + H₃O⁺ + 2 H₂O", "free_energy_at_25_C_kJ_per_mol": {"ωB97M-V": 142.4, "PBE0-D3(BJ)": 137.4, "r²SCAN-D4": 134.7, "LC-ωPBE-D3(BJ)": 156.1, "ωB97M-V in C-PCM": 155.5}, "energy_without_thermal_terms_by_ωB97M-V_kJ_per_mol": 80.6, "centre": "Ge2", "centre's_charge": 1.36, "centre's_neighbours": [{"atoms": "Ge2–Si5", "group": "SiH₃, which leaves", "length_ang": 3.994, "bond_order": 0, "charge": -0.23}, {"atoms": "Ge2–O1", "group": "OH", "length_ang": 1.795, "bond_order": 0.76, "charge": -0.83, "hydrogen_bonds_accepted": 1, "angle_from_the_leaving_atom": 53}, {"atoms": "Ge2–O3", "group": "OH", "length_ang": 1.8, "bond_order": 0.75, "charge": -0.83, "hydrogen_bonds_accepted": 1, "angle_from_the_leaving_atom": 94}, {"atoms": "Ge2–Si4", "group": "SiH₃", "length_ang": 2.395, "bond_order": 0.92, "charge": 0.46, "angle_from_the_leaving_atom": 82}, {"atoms": "Ge2–F6", "group": "F", "length_ang": 1.788, "bond_order": 0.61, "charge": -0.59, "hydrogen_bonds_accepted": 0, "angle_from_the_leaving_atom": 151}]}, {"point": "saddle 4", "what": "Between the two ends of its descents, H22 moves from O13 to O12 and H29 moves from O12 to Si5.", "unstable_mode_per_cm": "744i", "that_mode_mostly_changes": ["O13–H22", "O12–H22"], "free_energy_at_25_C_kJ_per_mol": {"ωB97M-V": 145.1, "PBE0-D3(BJ)": 143.6, "r²SCAN-D4": 133.7, "LC-ωPBE-D3(BJ)": 154.5, "ωB97M-V in C-PCM": 154.6}, "energy_without_thermal_terms_by_ωB97M-V_kJ_per_mol": 95.2, "centre": "Ge2", "centre's_charge": 1.36, "centre's_neighbours": [{"atoms": "Ge2–Si5", "group": "SiH₃, which leaves", "length_ang": 3.784, "bond_order": 0.04, "charge": -0.17}, {"atoms": "Ge2–O1", "group": "OH", "length_ang": 1.794, "bond_order": 0.77, "charge": -0.87, "hydrogen_bonds_accepted": 0, "angle_from_the_leaving_atom": 72}, {"atoms": "Ge2–O3", "group": "OH", "length_ang": 1.808, "bond_order": 0.72, "charge": -0.83, "hydrogen_bonds_accepted": 1, "angle_from_the_leaving_atom": 92}, {"atoms": "Ge2–Si4", "group": "SiH₃", "length_ang": 2.394, "bond_order": 0.9, "charge": 0.42, "angle_from_the_leaving_atom": 70}, {"atoms": "Ge2–F6", "group": "F", "length_ang": 1.788, "bond_order": 0.6, "charge": -0.59, "hydrogen_bonds_accepted": 0, "angle_from_the_leaving_atom": 168}], "other_changing_bonds": [{"atoms": "Si5–H29", "length_ang": 2.092, "bond_order": 0.31}, {"atoms": "O12–H22", "length_ang": 1.206, "bond_order": 0.42}, {"atoms": "O12–H29", "length_ang": 1.08, "bond_order": 0.57}, {"atoms": "O13–H22", "length_ang": 1.213, "bond_order": 0.41}], "other_imaginary_modes_counted_as_real_per_cm": ["20i"]}, "the products' complex"], "barrier_at_25_C_kJ_per_mol": {"ωB97M-V": 146.4, "PBE0-D3(BJ)": 143.6, "r²SCAN-D4": 138.4, "LC-ωPBE-D3(BJ)": 158.5, "ωB97M-V in C-PCM": 155.5}}, "net_reaction": {"about": "That bond's reaction with the neutral reagent, between separate molecules in the continuum with no explicit water, each at 1 mol/L but for water, which is pure. Against eight measured equilibria, ωB97M-V's net reactions are 28 kJ/mol (109%) too favourable for the four in which HF replaces a borate's OH, and 6 (47%) off on average for the rest. Against the NBS tables (Wagman et al., J. Phys. Chem. Ref. Data 11, Suppl. 2, 1982), ωB97M-V in SMD hydrates a lone HF 14 kJ/mol (43%) too weakly, and a water 4 kJ/mol (16%) too strongly, which by itself makes the side with HF too high.", "smiles": "F + [OH][Ge]([OH])([SiH3])[SiH3] >> [OH][Ge]([OH])([F])[SiH3] + [SiH4]", "free_energy_at_25_C_kJ_per_mol": {"ωB97M-V": -73.9, "PBE0-D3(BJ)": -56.6, "r²SCAN-D4": -72.8, "LC-ωPBE-D3(BJ)": -64.5, "CCSD(T)": -65.0, "ωB97M-V in C-PCM": -73.4}, "energy_without_thermal_terms_by_ωB97M-V_kJ_per_mol": -66.2}, "other_saddles_or_held_points": {"about": "These are the structures' own B3LYP-D4 energies, with no thermal terms, above the reactants' complex. None is on the paths above.", "list": [{"between": ["the reactants' complex", "a side reaction's product"], "is_a_saddle": true, "energy_kJ_per_mol": 93.5, "changing_bonds_ang": ["Ge–O 1.99", "Ge–O 2.17", "O–H 1.42", "F–H 1.01"]}, {"between": ["intermediate 3", "intermediate 1"], "is_a_saddle": true, "energy_kJ_per_mol": 146.1, "changing_bonds_ang": ["Ge–Si 3.60"]}, {"between": ["the products' complex", "intermediate 2"], "is_a_saddle": true, "energy_kJ_per_mol": 155.3, "changing_bonds_ang": ["Ge–Si 3.27", "O–H 1.51", "Si–H 2.43", "O–H 1.04"]}]}, "starts_in_the_search": 7664, "series": ["Ge–SiH₃, with OH or SiH₃ on the centre, in which what changes is the number of SiH₃ groups on the centre", "Ge(SiH₃)–SiH₃, with H or OH on the centre, in which what changes is the number of OH groups on the centre", "Ge(SiH₃)–SiH₃, with OH or F on the centre, in which what changes is the number of F groups on the centre", "M(OH)₂ with two M′H₃ groups, one of which leaves, in which what changes is the elements M and M′", "Ge(SiH₃)(OH)₂–SiH₃ with each etchant"], "structures_ang": {"the separate cluster": ["O -0.869 -1.745 0.795", "Ge -0.064 -0.153 0.389", "O 0.074 0.758 1.970", "Si 2.197 -0.765 -0.128", "Si -1.464 1.079 -1.136", "H -1.830 -1.659 0.901", "H -0.764 1.171 2.234", "H 2.761 -1.532 1.010", "H 2.994 0.466 -0.354", "H 2.204 -1.599 -1.355", "H -0.835 2.392 -1.423", "H -1.609 0.303 -2.392", "H -2.795 1.282 -0.510"], "the reactants' complex": ["O 0.873 -0.570 0.441", "Ge 1.284 0.691 -0.825", "O -0.214 1.720 -1.013", "Si 3.087 2.039 0.029", "Si 1.408 -0.588 -2.852", "F 0.376 0.357 2.929", "C -1.637 -4.582 -0.412", "C -1.277 -3.164 -0.072", "O 0.019 -2.927 -0.095", "O -2.112 -2.302 0.203", "O -1.500 1.673 2.317", "O -0.364 3.744 0.919", "O -2.400 0.460 0.119", "H 0.745 -0.230 1.356", "H -0.231 2.475 -0.382", "H 2.651 2.672 1.299", "H 4.260 1.164 0.272", "H 3.430 3.083 -0.967", "H 2.421 -1.659 -2.692", "H 0.074 -1.183 -3.115", "H 1.792 0.310 -3.968", "H -1.131 2.492 1.903", "H -1.267 -4.818 -1.422", "H -1.134 -5.266 0.290", "H -2.722 -4.727 -0.367", "H -2.209 -0.503 0.158", "H -1.918 1.179 1.550", "H -0.474 0.958 2.678", "H -0.898 4.527 0.705", "H 0.260 -1.964 0.147", "H -1.660 0.846 -0.407", "H 0.469 4.093 1.274"], "saddle 1": ["O 0.342 1.530 -0.556", "Ge 0.114 1.194 1.243", "O 0.120 -0.670 1.212", "Si 2.050 1.884 2.471", "Si -2.116 1.928 1.714", "F -0.136 -0.035 3.553", "C 2.959 -2.436 -2.294", "C 1.765 -2.114 -1.448", "O 0.607 -2.316 -1.825", "O 2.068 -1.591 -0.279", "O -1.702 1.566 -2.302", "O -1.454 -1.933 -0.283", "O -3.199 -0.435 -1.360", "H -0.930 1.584 -1.677", "H 0.041 -0.789 2.216", "H 2.880 2.801 1.644", "H 2.852 0.687 2.818", "H 1.627 2.599 3.699", "H -2.598 2.836 0.643", "H -2.995 0.734 1.785", "H -2.131 2.646 3.011", "H -0.721 -2.116 -0.958", "H 3.477 -1.497 -2.548", "H 2.655 -2.952 -3.212", "H 3.665 -3.055 -1.721", "H -2.169 -1.322 -0.720", "H -2.098 2.449 -2.243", "H -2.706 0.362 -1.707", "H -0.936 -1.379 0.424", "H 1.206 1.248 -0.896", "H 1.273 -1.312 0.284", "H -3.812 -0.095 -0.690"], "intermediate 1": ["O -0.033 1.889 -0.328", "Ge 0.238 1.472 1.465", "O 0.397 -0.430 0.797", "Si 2.520 1.687 2.168", "Si -1.746 1.084 2.751", "F 0.015 3.423 1.755", "C 2.420 -2.022 -3.181", "C 1.406 -1.448 -2.233", "O 0.192 -1.451 -2.484", "O 1.910 -0.961 -1.131", "O -1.409 0.503 -1.873", "O -1.736 -2.100 0.588", "O -3.442 -0.428 -0.622", "H -0.823 -0.301 -2.058", "H 0.829 -0.957 1.488", "H 2.587 2.373 3.483", "H 3.240 2.508 1.159", "H 3.189 0.364 2.278", "H -2.926 1.394 1.900", "H -1.839 -0.329 3.199", "H -1.769 1.970 3.942", "H -1.489 -2.776 -0.061", "H 3.235 -1.299 -3.336", "H 1.954 -2.284 -4.138", "H 2.862 -2.922 -2.725", "H -2.918 -1.097 -0.100", "H -0.860 1.104 -1.206", "H -2.253 0.173 -1.387", "H -0.953 -1.486 0.630", "H -0.228 2.838 -0.387", "H 1.209 -0.696 -0.386", "H -3.777 0.206 0.031"], "saddle 2": ["O 1.779 2.767 -2.409", "Ge 0.543 1.621 -1.795", "O 1.118 -0.038 -2.256", "Si -0.743 2.166 0.160", "Si 3.104 1.571 0.514", "F -0.619 1.725 -3.166", "C -2.848 -2.446 -1.230", "C -1.541 -1.719 -1.196", "O -0.871 -1.737 -2.324", "O -1.116 -1.134 -0.192", "O -2.086 -1.088 2.388", "O 1.339 -1.048 0.815", "O 0.490 -1.092 3.221", "H 2.172 3.299 -1.696", "H 1.874 -0.323 -1.716", "H -0.443 3.594 0.410", "H -2.167 1.980 -0.202", "H -0.335 1.322 1.294", "H 3.683 1.640 1.912", "H 4.375 1.542 -0.306", "H 2.724 3.031 0.338", "H 0.480 -1.039 0.298", "H -3.307 -2.464 -0.235", "H -3.517 -1.941 -1.945", "H -2.688 -3.471 -1.598", "H -1.871 -1.156 1.428", "H -2.582 -1.894 2.596", "H -0.049 -1.148 -2.271", "H 1.857 -0.128 0.618", "H 1.058 -1.046 1.813", "H 0.676 -0.265 3.694", "H -0.488 -1.081 3.038"], "the products' complex": ["O -0.674 2.753 -0.620", "Ge -0.125 1.868 0.850", "O -1.075 0.362 0.791", "Si 2.233 1.792 1.296", "Si 0.525 -1.588 3.237", "F -0.995 2.708 2.164", "C 2.399 -2.307 -0.890", "C 1.205 -1.453 -1.200", "O 1.429 -0.508 -2.085", "O 0.111 -1.605 -0.650", "O -0.557 0.970 -2.747", "O -3.653 0.426 -0.132", "O -2.933 -0.380 -2.645", "H 0.590 0.055 -2.297", "H 1.490 -1.224 2.174", "H 2.389 1.530 2.742", "H 2.771 3.116 0.912", "H 2.790 0.704 0.466", "H -0.579 -2.391 2.660", "H 1.225 -2.389 4.273", "H -0.017 -0.355 3.857", "H -4.165 -0.220 0.377", "H 2.094 -3.217 -0.359", "H 3.072 -1.722 -0.241", "H 2.952 -2.555 -1.807", "H -3.279 -0.113 -1.756", "H -0.644 1.660 -2.052", "H -1.420 0.483 -2.739", "H -2.751 0.417 0.273", "H -0.166 3.563 -0.794", "H -0.659 -0.336 0.226", "H -3.582 -0.043 -3.281"], "saddle 3": ["O 1.579 1.258 1.273", "Ge -0.081 0.555 1.691", "O 0.490 -1.234 1.544", "Si -0.513 0.888 4.023", "Si -1.661 1.036 -0.049", "F -2.448 -0.563 2.351", "C -0.432 1.091 -4.396", "C 0.381 0.451 -3.309", "O 0.099 -0.647 -2.824", "O 1.400 1.179 -2.906", "O 2.818 0.304 -0.934", "O -1.302 -2.662 2.302", "O 1.293 -2.012 -0.827", "H 1.570 2.229 1.279", "H -0.299 -2.000 1.918", "H -1.744 1.694 4.189", "H -0.637 -0.425 4.698", "H 0.628 1.630 4.623", "H -2.158 -0.230 -0.632", "H -1.007 1.848 -1.107", "H -2.774 1.823 0.532", "H -1.145 -2.995 3.200", "H 0.225 1.526 -5.163", "H -1.013 1.916 -3.950", "H -1.121 0.364 -4.842", "H 0.830 -1.555 -1.576", "H 2.604 -0.648 -0.867", "H 1.926 0.768 -2.125", "H -1.925 -1.797 2.387", "H 2.398 0.692 -0.121", "H 0.782 -1.520 0.620", "H 1.235 -2.964 -1.000"], "intermediate 2": ["O 0.748 -1.483 -0.276", "Ge 0.901 -0.568 1.337", "O -0.775 0.668 0.447", "Si 2.326 1.354 1.167", "Si -0.608 -1.333 3.036", "F 2.304 -1.726 1.869", "C 1.134 1.555 -4.068", "C 0.745 0.980 -2.739", "O 1.155 -0.259 -2.555", "O 0.107 1.609 -1.893", "O -1.208 2.597 2.441", "O -1.594 -2.894 -0.592", "O -3.040 -0.697 0.068", "H 1.443 -2.163 -0.301", "H -1.638 0.182 0.306", "H 3.325 1.062 0.108", "H 1.576 2.585 0.829", "H 3.020 1.526 2.467", "H -0.910 -2.759 2.759", "H 0.085 -1.217 4.343", "H -1.861 -0.543 3.059", "H -0.492 1.006 -0.445", "H 0.715 2.560 -4.191", "H 0.783 0.894 -4.874", "H 2.233 1.597 -4.133", "H 0.925 -0.638 -1.644", "H -1.080 1.949 1.714", "H -1.781 2.138 3.073", "H -0.730 -2.418 -0.522", "H -1.672 -3.143 -1.525", "H -3.504 -0.853 0.905", "H -2.629 -1.567 -0.172"], "held point 1": ["O 0.363 2.332 -0.774", "Ge -1.390 1.927 -0.728", "O -1.481 0.128 -0.652", "Si -2.794 3.034 0.864", "Si 0.827 2.012 2.490", "F -1.820 2.280 -2.423", "C 2.867 -1.320 -2.727", "C 1.782 -0.497 -2.103", "O 2.022 0.792 -2.083", "O 0.753 -0.993 -1.629", "O 0.476 -3.579 -0.758", "O -1.437 -0.802 1.743", "O -0.439 -3.078 1.704", "H 0.661 2.328 0.198", "H -0.660 -0.271 -1.052", "H -2.245 4.397 1.027", "H -4.170 3.053 0.318", "H -2.705 2.242 2.109", "H 2.213 1.692 3.033", "H 0.389 2.968 3.590", "H 0.141 0.769 3.085", "H -0.126 -3.303 0.781", "H 2.523 -2.346 -2.899", "H 3.199 -0.858 -3.668", "H 3.730 -1.333 -2.041", "H -0.166 -4.038 -1.321", "H 0.594 -2.691 -1.171", "H 1.317 1.329 -1.585", "H -1.485 -0.448 0.780", "H -0.826 -0.197 2.233", "H -1.103 -3.748 1.933", "H -1.009 -1.782 1.728"], "intermediate 3": ["O 0.591 1.794 -0.963", "Ge -1.172 1.496 -1.113", "O -1.379 -0.287 -1.240", "Si -2.700 2.598 0.367", "Si 1.010 1.282 2.226", "F -1.415 2.043 -2.798", "C 3.062 -1.789 -3.047", "C 2.004 -0.980 -2.362", "O 2.242 0.312 -2.335", "O 1.001 -1.486 -1.845", "O -1.664 -1.770 0.870", "O -2.165 -0.553 3.074", "O 0.845 -2.242 0.901", "H 0.831 1.710 0.029", "H -0.521 -0.707 -1.515", "H -2.902 1.711 1.529", "H -2.057 3.875 0.743", "H -3.955 2.814 -0.388", "H 1.480 -0.138 2.554", "H 1.954 2.004 3.177", "H -0.202 1.271 3.161", "H -1.901 -1.253 1.724", "H 3.949 -1.822 -2.393", "H 2.708 -2.810 -3.231", "H 3.364 -1.305 -3.988", "H -0.664 -2.025 0.941", "H -1.686 -1.132 0.079", "H 1.550 0.834 -1.802", "H -1.470 0.129 3.185", "H -3.000 -0.057 3.053", "H 1.206 -1.507 1.435", "H 1.056 -2.010 -0.028"], "saddle 4": ["O 1.856 2.206 -2.556", "Ge 0.547 1.269 -1.765", "O 1.051 -0.468 -1.780", "Si -0.551 2.187 0.154", "Si 3.116 2.116 0.881", "F -0.563 1.192 -3.165", "C -3.216 -2.498 -1.390", "C -1.982 -1.648 -1.347", "O -1.024 -2.043 -2.166", "O -1.852 -0.661 -0.622", "O -2.151 -0.984 2.080", "O 1.890 -0.807 0.881", "O 0.367 -1.152 2.728", "H 2.434 2.625 -1.891", "H 1.372 -0.739 -0.890", "H 0.119 3.474 0.444", "H -1.963 2.414 -0.231", "H -0.430 1.239 1.273", "H 4.608 1.989 1.125", "H 3.168 3.105 -0.277", "H 2.761 3.084 1.990", "H 1.122 -0.987 1.793", "H -3.643 -2.462 -2.405", "H -2.949 -3.546 -1.183", "H -3.954 -2.142 -0.662", "H -2.183 -0.816 1.110", "H -2.556 -0.203 2.489", "H -0.212 -1.452 -2.058", "H 2.255 0.209 0.874", "H 2.671 -1.375 1.005", "H -0.613 -1.086 2.464", "H 0.502 -2.041 3.098"]}, "run_times": ["search by a learned potential (OrbMol-v2) plus a model of solvation (32 atoms): 782 s on 32 vCPUs (AMD EPYC).", "convergence of saddles, with the descents to their ends, by B3LYP-D4 in C-PCM water, in PySCF, 9 runs (32 atoms): 661 to 2,095 s each on 16 vCPUs (AMD EPYC, Intel Xeon).", "relaxation of the lowest candidates by B3LYP-D4 in C-PCM water, in PySCF, 7 runs (32 atoms): 63 to 767 s each on 16 vCPUs (AMD EPYC, Intel Xeon).", "vibrations by B3LYP-D4 in C-PCM water, in PySCF, 11 runs (32 atoms): 763 to 1,129 s each on 32 vCPUs (AMD EPYC, Intel Xeon).", "def2-TZVPD single points in PySCF, in four functionals in SMD water, and in ωB97M-V also in C-PCM and a vacuum, 12 runs (32 atoms): 780 to 1,062 s each on 8 vCPUs (AMD EPYC, Intel Xeon).", "search by a learned potential (OrbMol-v2) plus a model of solvation, 3 runs (13 to 19 atoms): 35 to 799 s each on 16 vCPUs (AMD EPYC).", "relaxation of the lowest candidates by B3LYP-D4 in C-PCM water, in PySCF, 6 runs (2 to 19 atoms): 12 to 205 s each on 4 vCPUs (AMD EPYC, Intel Xeon).", "vibrations by B3LYP-D4 in C-PCM water, in PySCF, 3 runs (13 to 19 atoms): 110 to 224 s each on 16 vCPUs (AMD EPYC, Intel Xeon).", "def2-TZVPD single points in PySCF, in four functionals in SMD water, and in ωB97M-V also in C-PCM and a vacuum, 6 runs (2 to 19 atoms): 11 to 358 s each on 4 vCPUs (AMD EPYC).", "search by a learned potential (OrbMol-v2) plus a model of solvation, 3 runs (2 to 10 atoms): 11 to 65 s each on 4 vCPUs (AMD EPYC).", "vibrations by B3LYP-D4 in C-PCM water, in PySCF, 3 runs (2 to 10 atoms): 7 to 150 s each on 4 vCPUs (AMD EPYC)."]}